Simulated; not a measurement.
{"formula": "In4SbAs3", "space_group": "P-43m", "property": "dilute substitutional solute", "of": {"solute": "Al"}, "method": {"name": "r²SCAN+rVV10 supercell, relaxed in a fixed cell and corrected for its strain", "program": "dft", "known_error": "In pure non-magnetic metals, plain r²SCAN missed 22 measured heats of solution by 0.13 eV on average and up to 0.5, 32 changes of volume by 0.6 Å³ and up to 3.8, with transition metals' the worst, and 18 bindings with a vacancy by 0.07 eV and up to 0.2, and all three heats at saturation were 0.3 to 0.7 eV too high; no compound was checked."}, "notes": ["One atom of Al took the place of one of In or As or Sb in a supercell of 48 atoms that repeats every 10.7 Å, and the atoms were relaxed in the fixed cell. Each of three unlike sites was calculated.", "No site between the atoms was calculated. Each relaxation kept its starting symmetry, so a lower form with less would have been missed. Zero-point motion and the entropy of vibrations are left out.", "The values leave out spin–orbit coupling."], "caution": "Some of these results are doubtful; see the notes after them.", "structure": {"cell": {"a": 6.195}, "sites": [["In", "4e", 0.2582, 0.2582, 0.2582], ["Sb", "1a", 0, 0, 0], ["As", "3c", 0, 0.5, 0.5]], "relaxed_in": "r²SCAN+rVV10", "starting_structure": "an ordered model of a disordered alloy, made by putting other elements into a structure from the Materials Project or the Crystallography Open Database and relaxing it with the learned potential PET-OMat"}, "values": {"replaces": "In", "heat_of_solution_from_its_element_eV": -0.7, "chemical_potential_of_the_replaced_atom_for_that_heat_from_its_element_eV": -0.4, "heat_of_solution_at_saturation_eV": 0.2, "change_of_volume_Å3_per_solute_atom": -12.4}, "ground_state": {"method": "r²SCAN+rVV10", "program": "dft", "energy_above_hull_meV_per_atom": 18, "magnetic_order": "none"}, "notes_on_the_results": {"notes": ["Its heat of solution on In is −0.70 eV, counted from fcc Al (space group Fm-3m), so dissolving it gives off heat. That is for the growth of the host that favours the solute most, with a chemical potential, counted from the element at 0 K, of −0.40 eV for In, in equilibrium with elemental Sb and solid InAs from the Materials Project. It would be 1.74 eV on As and 1.90 eV on Sb, in the growth that favours each. So those differences aren't site preferences. In a growth in which the host is poorest in In, the Al prefers the site of In to that of As by 2.84 eV. In a growth in which the host is poorest in As, the Al prefers the site of In to that of As by 2.04 eV. In a growth in which the host is poorest in Sb, the Al prefers the site of In to that of As by 2.04 eV. At saturation the heat on In is 0.20 eV, with chemical potentials, counted from the elements at 0 K, of −0.90 eV for Al and −0.40 eV for In, in equilibrium with solid InSb from the Materials Project and solid InAlAs₂ from Alexandria. That heat depends on how stable solid InAlAs₂ really is, for which only a predicted structure was used. The higher that is, the less dissolves.", "Relaxing moves the nearest atoms: 3 As by 0.15 Å inwards on average; 1 Sb by 0.14 Å inwards. By the cell's stress and the host's bulk modulus, each atom of Al would shrink the crystal by 12.4 Å³, or 42% of a mean atom's volume. For the fixed cell's strain, 0.01 eV has been taken off its energy there. No moment was put on the solute.", "Only the neutral solute was calculated. The host's bands only touch or overlap slightly, so the real crystal may have a gap, and a charged solute may then cost less.", "The remaining notes are on the crystal's structure and ground state.", "The ground state's bands, in r²SCAN+rVV10, touch or overlap only slightly, and that functional can close a real gap."]}, "run_times": {"this_property": ["Choice of a supercell: 2 s on 16 vCPUs (Intel Xeon).", "r²SCAN+rVV10 single point, 3 runs (8 atoms, 882 k-points): 61 to 91 s each on 4 vCPUs (AMD EPYC), summing to 3.6 min.", "r²SCAN+rVV10 single point, 3 runs (48 atoms, 147 k-points): 2.9 to 5.3 min each on 16 vCPUs (AMD EPYC), summing to 11 min.", "r²SCAN+rVV10 relaxation in a fixed cell, 6 runs (48 atoms, 16 k-points): from 39 s (4 steps) to 72 s (5 steps) on 16 vCPUs (AMD EPYC), summing to 5.3 min.", "Together these used 4.7 vCPU-hours.", "Its runs, timed or not, include those on the perfect crystal, but not any shared ones behind its elements' energies and its competing phases."]}}